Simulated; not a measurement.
{"formula": "Ag4CdGe2S7", "space_group": "Cc", "property": "pair of antisites", "of": {"defect": "Ag and Cd on each other's sites", "charge": 0}, "method": {"name": "r²SCAN supercell, relaxed in a fixed cell", "program": "dft", "known_error": "It wasn't checked against measurement; in seven tests a larger cell changed it by up to 0.34 eV, and may change it by more where the two atoms aren't neighbours or leave their sites."}, "notes": ["Two nearby atoms of unlike elements, from among Ag, Cd and Ge, were exchanged in a supercell of 84 atoms that repeats every 10.6 Å, and all atoms were relaxed in the fixed cell.", "Only the neutral defect was calculated, though in a crystal with a gap a charged one may cost less.", "An element's sites are numbered in the order in which the structure lists them.", "The remaining notes are on the crystal's structure and ground state.", "r²SCAN puts Cu's and Ag's filled d levels too high, so such a compound's gap is typically 0.6 to 1.1 eV too narrow, and can close."], "values": {"energy_to_exchange_two_nearby_atoms_eV": 0.01}, "structure": {"cell": {"a": 17.568, "b": 6.834, "c": 10.588, "beta": 93.36}, "sites": [["Ag", "4a", 0, 0.1178, 0], ["Ag", "4a", 0.0683, 0.2998, 0.3547], ["Ag", "4a", 0.2182, 0.3148, 0.0744], ["Ag", "4a", 0.2752, 0.1703, 0.4543], ["Cd", "4a", 0.4275, 0.1697, 0.1657], ["Ge", "4a", 0.138, 0.1799, 0.711], ["Ge", "4a", 0.349, 0.3279, 0.7849], ["S", "4a", 0.046, 0.3245, 0.8143], ["S", "4a", 0.1098, 0.1252, 0.1656], ["S", "4a", 0.1636, 0.3421, 0.5412], ["S", "4a", 0.2445, 0.1722, 0.8571], ["S", "4a", 0.3185, 0.3591, 0.2557], ["S", "4a", 0.3895, 0.1852, 0.6127], ["S", "4a", 0.4398, 0.2917, 0.9379]], "relaxed_in": "r²SCAN", "starting_structure": "a calculated one from the Materials Project"}, "ground_state": {"method": "r²SCAN", "program": "dft", "energy_above_hull_meV_per_atom": 4, "magnetic_order": "none"}, "notes_on_the_results": {"notes": ["The cheapest pair is Ag2–Cd (3.99 Å), whose exchange takes 0.01 eV.", "The mean distance to the atoms that were nearest to each site goes from 2.55 to 2.55 Å with Cd on Ag2's site (4 S) and from 2.56 to 2.55 Å with Ag on Cd's site (4 S).", "The crystal's gap in r²SCAN is 1.15 eV, and the swap leaves no level deep in it, and no free electrons or holes.", "A learned potential (PET-OMat) gave DFT its first guesses, and found no other low minimum by pushing the atoms around this pair, leaving aside any in which it goes back. Also relaxed: Ag2–Cd (4.24 Å), at the same energy; Ag1–Cd (3.79 Å), 0.11 eV higher; Ag1–Cd (3.97 Å), 0.11 eV higher; Ag3–Cd (3.88 Å), 0.13 eV higher; Ag4–Cd (4.18 Å), 0.17 eV higher; Ag4–Cd (4.11 Å), 0.20 eV higher. Further pairs were relaxed only with that potential, which puts Cd–Ge2 (4.32 Å), Cd–Ge2 (3.94 Å), Cd–Ge2 (3.91 Å) and 19 more higher, though it can misrank them."]}, "run_times": {"this_property": ["The learned potential PET-OMat, relaxations of a supercell with an antisite pair (84 atoms, 29 defect positions): 82 s on 16 vCPUs (Intel Xeon).", "r²SCAN relaxation in a fixed cell, 8 runs (84 atoms, 4 k-points): from 49 s (5 steps) to 76 s (8 steps) on 16 vCPUs (AMD EPYC), summing to 7.8 min.", "r²SCAN single point, 20 runs (84 atoms): from 47 s to 1.8 min (both of those: 8 k-points) on 16 vCPUs, summing to 22 min.", "r²SCAN single point, 2 runs (28 atoms): 31 s (12 k-points) and 52 s (24 k-points) on 4 vCPUs (AMD EPYC).", "Together these used 8.3 vCPU-hours.", "Its runs, timed or not, include those on the perfect crystal."]}}